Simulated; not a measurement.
{"formula": "Fe6O7F5", "space_group": "Pm", "property": "relaxed structure and formation energy", "method": {"name": "r²SCAN+U (U = 2.5 eV on Fe)", "program": "dft", "known_error": "On oxides and halides with a U in our tests, it missed measured formation enthalpies by 0.03 eV per atom and volumes by 1% on average. Its competing phases and elements may have used any of our builds. Put on one zero, their energies agreed within 0.13 meV per atom in nine of ten, but about one magnetic run in fifty ended in another state."}, "notes": ["A learned potential took the relaxation's first steps, and DFT finished it. No distortion of lower symmetry was looked for, except any that an order of spins or orbitals brings, so the crystal may be unstable against one.", "The hull is built from a list of measured and predicted phases of these elements, in the same method. Most of those were relaxed by a learned potential and then loosely by DFT, which in a few left the potential's cell as it was.", "The energies of the metals with a U, and of O₂, F₂ and Cl₂, each have a shift that is fitted to measured formation enthalpies.", "In our tests on fluorides of Cr and Co, the method favoured the metal's higher valence by about 0.2 eV per metal atom, which bears on the energy above the hull.", "A label such as Fe1 counts that element's sites, in the structure's order.", "The formation energy is relative to Fe's fitted energy, O₂'s fitted energy and F₂'s fitted energy.", "The relaxed crystal is itself among the listed phases, one from the Materials Project.", "In our tests on oxides, the gap in r²SCAN with a U missed measured ones by 0.5 eV on average, and was about as often too wide as too narrow.", "r²SCAN+U can choose the wrong magnetic order, or give one to a crystal that really has none."], "caution": "Some of these results are doubtful; see the notes after them.", "values": {"formation_energy_eV_per_atom": -1.954, "energy_above_hull_meV_per_atom": 47, "band_gap_eV": 0.75, "gap_is_direct": false, "least_direct_gap_eV": 1.07, "density_g_per_cm3": 4.59, "volume_Å3_per_atom": 10.89, "magnetic_order": "ferrimagnetic", "kind_of_order_is_decided_in_this_method": false, "net_moment_μB_per_formula_unit": 1.0, "dimensions_of_bonding": 3, "is_polar": true, "nearest_neighbours_Å": {"Fe–O": 1.86, "Fe–F": 2.01}, "neighbours": {"Fe1": "3 O (1 at 1.86 and 2 at 1.92 Å) and 3 F (1 at 2.05 and 2 at 2.12 Å) [FeO₃F₃ octahedron, uneven bonds, angles 81 to 104°]", "Fe2": "4 O (2 at 1.86 and 2 at 1.87 Å) and 2 F at 2.08 and 2.12 Å [FeO₄F₂ octahedron, uneven bonds, angles 83 to 97°]", "Fe3": "4 O at 1.89 to 1.99 Å and 2 F at 2.11 and 2.30 Å [FeO₄F₂ octahedron, uneven bonds, angles 76 to 106°]", "Fe4": "3 O (1 at 1.90, 1 at 1.95 and 1 at 1.97 Å) and 3 F (2 at 2.01 and 1 at 2.06 Å) [FeO₃F₃ octahedron, angles 81 to 98°]", "O1 and O2": "3 Fe at 1.86 to 1.93 Å", "O3 and O4": "3 Fe at 1.86 to 1.99 Å", "F1": "3 Fe (1 at 2.05 and 2 at 2.11 Å)", "F2 and F3": "3 Fe at 2.01 to 2.12 Å", "F4": "3 Fe (1 at 2.01, 1 at 2.12 and 1 at 2.30 Å)"}, "shortest_distances_of_other_pairs_Å": {"Fe–Fe": 2.92}, "lowest_mixture_of_other_formulas": [{"formula": "Fe2O3", "space_group": "R-3c", "share_of_atoms": 0.602, "formation_energy_eV_per_atom": -1.703, "structure_is_from": "the Materials Project"}, {"formula": "FeF3", "space_group": "R-3c", "share_of_atoms": 0.37, "formation_energy_eV_per_atom": -2.638, "structure_is_from": "the Materials Project"}, {"formula": "O2", "share_of_atoms": 0.028}], "energy_above_that_mixture_meV_per_atom": 47}, "structure": {"cell": {"a": 4.672, "b": 8.958, "c": 4.697, "beta": 93.95}, "sites": [["Fe", "1a", 0, 0, 0], ["Fe", "1b", 0.4524, 0.5, 0.4863], ["Fe", "2c", 0.4066, 0.1756, 0.5153], ["Fe", "2c", 0.9506, 0.3274, 0.9815], ["O", "1a", 0.264, 0, 0.3142], ["O", "2c", 0.1433, 0.1693, 0.8032], ["O", "2c", 0.2484, 0.3457, 0.2975], ["O", "2c", 0.6404, 0.344, 0.6819], ["F", "1a", 0.6493, 0, 0.711], ["F", "1b", 0.1421, 0.5, 0.7965], ["F", "1b", 0.7514, 0.5, 0.1777], ["F", "2c", 0.7545, 0.1663, 0.1916]], "relaxed_in": "r²SCAN+U (U = 2.5 eV on Fe)", "before_relaxation": {"source": "a calculated one from the Materials Project", "space_group": "Pm", "cell": {"a": 4.753, "b": 9.182, "c": 4.754, "beta": 93.83}, "sites": [["Fe", "1a", 0, 0, 0], ["Fe", "1b", 0.4624, 0.5, 0.4832], ["Fe", "2c", 0.4183, 0.1752, 0.5113], ["Fe", "2c", 0.96, 0.3272, 0.9791], ["O", "1a", 0.2699, 0, 0.3186], ["O", "2c", 0.1474, 0.1687, 0.8083], ["O", "2c", 0.2602, 0.3439, 0.2927], ["O", "2c", 0.6481, 0.3411, 0.6816], ["F", "1a", 0.6575, 0, 0.7044], ["F", "1b", 0.1443, 0.5, 0.7919], ["F", "1b", 0.7677, 0.5, 0.1734], ["F", "2c", 0.7637, 0.1654, 0.19]]}}, "notes_on_the_results": {"notes": ["Through their 3 O and 3 F, Fe1 and Fe4 each share edges with 2 Fe, and corners with 8 Fe (Fe–O/F–Fe 123 to 137°). Through their 4 O and 2 F, Fe2 and Fe3 each share edges with 2 Fe, and corners with 8 Fe (Fe–O/F–Fe 123 to 137°).", "Another structure of this formula, one from the Materials Project in space group C2, is level with the crystal, and has nearly the same volume.", "The magnetic order is undecided, since the lowest states are too close to rank with confidence.", "The gap depends on the order: in r²SCAN+U and on the same k-points, another state, with opposed spins and no net moment, has a gap that is 0.31 eV wider.", "Occupations of the d shells' natural orbitals, out of 1 for each spin, with U = 2.5 eV on Fe: Fe1, majority 1.00, 0.99 × 4 and minority 0.24, 0.23, 0.13, 0.12, 0.08; Fe2, majority 0.99 × 4, 0.72 and minority 0.40, 0.19, 0.18 × 2, 0.13; Fe3, majority 1.00, 0.99 × 3, 0.98 and minority 0.27, 0.22, 0.13, 0.11, 0.08; Fe4, majority 1.00, 0.99 × 3, 0.98 and minority 0.27, 0.19, 0.14, 0.10, 0.07.", "The electrons with a U may settle in several states, and this is the lowest that a search found in this cell.", "The band gap runs from the top of the valence bands at a point near k = (0.26, 0.5, 0.27) in the majority spin to the bottom of the conduction bands at a point near k = (0.19, 0.5, 0.19) in the other. At their nearest, the two edges' k-points lie 0.15 Å⁻¹ apart. The least direct gap within one spin lies at the zone-boundary point k = (0.5, 0.5, 0). Here k is in the reciprocal axes of the conventional cell."]}, "run_times": {"relaxation_and_ground_state": ["The learned potential PET-OMat, first guess at the structure, which DFT may not use (18 atoms): 8 s on 4 vCPUs (Intel Xeon).", "r²SCAN+U single point, 6 runs (18 atoms): from 19 s (108 k-points, light settings) to 41 s (36 k-points, spin-polarised, light settings) on 4 vCPUs, summing to 3.3 min.", "r²SCAN+U single point, 52 runs (spin-polarised): from 12 s (18 atoms, 108 k-points, light settings) to 1.7 min (36 atoms, 112 k-points) on 16 vCPUs, summing to 19 min.", "r²SCAN+U search for the lowest filling of the orbitals, 2 runs (18 atoms, 12 k-points, spin-polarised, light settings): 38 s to 1.7 min each on 4 vCPUs.", "r²SCAN+U relaxation, 5 runs (spin-polarised, 7 steps): from 22 s (18 atoms, 108 k-points) to 58 s (36 atoms, 24 k-points) on 16 vCPUs, summing to 3.3 min.", "r²SCAN+U single point with band energies, 2 runs (18 atoms, 224 k-points, spin-polarised): 22 s (bands at 30 k-points) and 46 s (bands at 190 k-points) on 16 vCPUs (AMD EPYC).", "Together these used 6.6 vCPU-hours."]}}